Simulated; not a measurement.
{"step": "CH3CH(CH2)CH3* → CH3CH(CH)CH3* + H*", "abbreviations": {"CH3CH(CH2)CH3": "isobutyl, C4H9"}, "face": "CoAl(110)", "about": "Part of a network of reactions for the thermal atomic layer deposition of CoAl on itself. The slab was cut from the crystal at rev-vdW-DF2's lattice (a = 2.839 Å), and is 6.2 Å thick, with its lowest 50% of atoms held and Al and Co outermost. It's the face that NiAl and RhAl have lowest in rev-vdW-DF2, and its surface energy is 5% above that of CoAl's own lowest, (210), at the middle of the film's range of chemical potentials. In rev-vdW-DF2's tests of this slab with Cl, CO and an adatom, a finer k-mesh than the energies' moved an energy of adsorption by up to 0.02 eV (0.8%), a wider cell (where the site was the same) by 0.006 eV (0.3%), and more held layers by 0.04 eV (1.9%), where the percentages are of those energies' mean size. The clean slab has no moment in rev-vdW-DF2, but r²SCAN+rVV10 has a magnetic state that is 41 meV an atom lower, which isn't used.", "method": "Plane-wave PAW DFT in our DFT code. rev-vdW-DF2 made the structures and vibrations, from starts that learned potentials proposed, and r²SCAN+rVV10, optB88-vdW and RPBE are single points on those structures. optB88-vdW is close kin to rev-vdW-DF2, so their agreement shows little, and RPBE has no dispersion, so it binds large fragments too weakly. A star marks what is adsorbed. Each fragment is alone in its cell on a clean face, where a film that grows is crowded and rough. Energies are electronic, with no zero-point energy unless they say so. The slab is Al32Co32, with its lowest 32 atoms held, in a cell of 0.91 nm² by 25 Å, with a dipole correction. Its k-mesh is 2×2 shifted for structures and 3×3 shifted for energies, which are extrapolated from a Gaussian smearing of 0.2 eV. Each energy had a search for lower electronic states. rev-vdW-DF2's also tested for a magnet, and the other methods have spin only where it found one. Wavenumbers are with the slab held still, so by the reduced mass the stretch of a bond to one of its atoms is too low, by up to about half where that atom is much the lighter. Reactants and products are each at their lowest found, and apart, from runs that aren't among those timed here. Atoms count as bonded within 1.22 times the sum of their covalent radii plus 0.1 Å, and hollows of different stacking aren't told apart.", "search": "The learned potential PET-MAD began 18 scans and 40 guesses with the bonds half made, and refined the lowest, which it also tried at 24 other places. Another learned potential climbed from 32 copies of the lowest tops. DFT tried 4 of the lowest paths, and a lower one may exist. Moves between sites and conformers are taken to be faster than the step. One calculator jumped between all these structures, which is the likely cause of any warning on its trajectory's energy.", "known_errors": ["Against 15 barriers of small molecules on Ru, Rh, Ir and NiAl, derived from measurements (three are those of functionals that match molecular beams, one of them RPBE), the mean absolute error was 0.41 eV (46% of the mean size) in rev-vdW-DF2, 0.50 (55%) in r²SCAN+rVV10, 0.35 (39%) in optB88-vdW and 0.16 (18%) in RPBE. On average rev-vdW-DF2 put the 7 from the gas 0.56 eV (77%) too low, the 5 splittings on the surface 0.29 eV (31%) too low and the 3 recombinations 0.28 eV (22%) too high. In rev-vdW-DF2, 29 differences between them of over 0.2 eV (0.87 on average) were 58% off, and 86% had the right sign. So rev-vdW-DF2 missed our pass mark (0.2 eV and 25%, with differences under 50% off and 85% right in sign). RPBE met it. Trends between faces are barely tested. No measured case had a halogen, a precursor or a large ligand, or was on Mo or a silicide.", "A random 162 steps were searched again on PET-MAD alone, about three times as hard and from another seed. In rev-vdW-DF2 its top was over 0.1 eV lower (about 14% of a typical barrier) in 24, and that much higher in 11. Only 10 of the lower ones were converged saddles that lead to the products, and those were at most 0.5 eV lower.", "As a test of the program alone, VASP made r²SCAN+rVV10 single points on the same structures for 1099 steps of smaller fragments without spin. Its barriers differed from our DFT code's by a mean 0.004 eV (0.6% of their mean size), and by at most 0.03."], "outcome": "The top is a saddle that was converged on DFT's forces, with a negative curvature along its mode. DFT relaxations from its two sides gave the structures before and after it. Those could stop at 0.05 eV/Å, so either may be a shelf and no true minimum.", "top_above_the_reactants_eV": {"rev-vdW-DF2": 0.25, "r²SCAN+rVV10": 0.3, "optB88-vdW": 0.29, "RPBE": 0.28, "range": "0.05 eV, 18% of their mean size (0.05 eV without RPBE)"}, "reaction_energy_eV": {"rev-vdW-DF2": -0.47, "r²SCAN+rVV10": -0.59, "optB88-vdW": -0.38, "RPBE": -0.39, "range": "0.21 eV, 46% of their mean size (0.21 eV without RPBE)", "signs": "agree"}, "rates": {"about": "By transition-state theory, at kT/h over the highest in free energy of the top and the two sides, with no tunnelling, diffusion or count of equivalent paths. Where two fragments meet, a constant is per site, and is to be multiplied by both coverages. The adsorbate's atoms vibrate harmonically on a rigid slab, with imaginary modes and those under 50 cm⁻¹ raised to that, which understates the entropy of what is loosely bound.", "°C": [200, 300, 400], "forward": {"rev-vdW-DF2_zero_point_change_to_the_top_eV": -0.09, "rev-vdW-DF2_prefactor_over_the_top_at_300_°C_per_s": "6.1e+12", "log10_rate_constant_per_s": {"rev-vdW-DF2": [11.0, 11.3, 11.6], "r²SCAN+rVV10": [10.5, 11.0, 11.3], "optB88-vdW": [10.6, 11.0, 11.4], "RPBE": [10.7, 11.1, 11.4], "range": [0.5, 0.3, 0.3], "range_without_RPBE": [0.5, 0.3, 0.3]}}, "backward": {"rev-vdW-DF2_zero_point_change_to_the_top_eV": 0.06, "rev-vdW-DF2_prefactor_over_the_top_at_300_°C_per_s": "6.1e+12", "log10_rate_constant_per_s": {"rev-vdW-DF2": [4.4, 5.9, 6.9], "r²SCAN+rVV10": [2.7, 4.5, 5.7], "optB88-vdW": [5.0, 6.4, 7.4], "RPBE": [4.9, 6.3, 7.3], "range": [2.3, 1.9, 1.7], "range_without_RPBE": [2.3, 1.9, 1.7]}}}, "in_rev-vdW-DF2": {"apart": {"CH3CH(CH2)CH3*": "C to 1 Al and 2 Co", "CH3CH(CH)CH3*": "C to 2 Al and 2 Co; H to 1 Co", "H*": "H to 2 Co"}, "along_the_path": {"before": {"eV_against_the_top_on_the_structures_mesh": -0.21, "parting_C1–H2_Å": 1.2, "bonded": "C to 1 Al and 2 Co; H to 1 Co"}, "top": {"eV_against_the_top_on_the_structures_mesh": 0.0, "parting_C1–H2_Å": 1.65, "bonded": "C to 1 Al and 2 Co; H to 1 Co"}, "after": {"eV_against_the_top_on_the_structures_mesh": -0.5, "parting_C1–H2_Å": 2.87, "bonded": "C to 1 Al and 2 Co; H to 2 Co; H to 1 Al"}}, "at_the_top": {"bonds_to_the_slab_Å": {"C1–Co(s)": [2.02, 2.05], "C1–Al(s)": [2.29], "H2–Co(s)": [1.5]}, "own_bonds_Å": {"C1–C4": 1.55, "C4–C6": 1.53, "C4–C10": 1.53}, "bader_charge_e": -0.63, "bader_charges_e": {"C1": -0.52, "C4": 0.08, "C6": 0.02, "C10": 0.02}, "work_function_eV": {"clean": 5.0, "with_it": 4.46}, "d_band_centre_of_the_bonded_atoms_when_clean_eV": -0.72, "largest_move_of_a_slab_atom_Å": 0.18, "wavenumbers_cm-1": "696i 43 63 79 196 213 228 234 317 364 413 490 577 813 898 908 932 935 1058 1080 1131 1261 1268 1341 1351 1364 1427 1428 1443 1451 1952 2592 2851 2924 2933 2991 2996 3007 3012", "structure_Å": "C1 0.00 0.00 1.42; H2 -1.01 -1.30 1.37; H3 0.80 -0.66 1.86; C4 -0.56 0.65 2.70; H5 -1.40 1.32 2.42; C6 -1.11 -0.40 3.68; H7 -0.32 -1.11 3.97; H8 -1.47 0.09 4.60; H9 -1.94 -0.97 3.25; C10 0.52 1.50 3.38; H11 1.39 0.88 3.64; H12 0.87 2.31 2.72; H13 0.12 1.95 4.31; Al(s) 1.43 -0.98 -0.07; Co(s) 0.41 1.25 -0.11; Co(s) -1.11 -0.86 -0.07"}}, "run_times": ["a search for a fragment's poses with the learned potential PET-MAD (77 atoms): 483 s on 16 vCPUs (AMD EPYC).", "a search for a step's saddles with the learned potential PET-MAD (77 atoms): 555 s on 16 vCPUs (AMD EPYC).", "rev-vdW-DF2 search for a saddle and its ends in our DFT code, with the learned potential PET-MAD choosing the steps, 2 runs (77 atoms): 224 to 627 s each on 16 vCPUs (AMD EPYC).", "rev-vdW-DF2 relaxation of a slab in our DFT code (64 atoms): 17 s on 16 vCPUs (AMD EPYC).", "rev-vdW-DF2 single point on a slab in our DFT code, with a search for lower electronic states, 3 runs (64 to 77 atoms): 11 to 334 s each on 16 vCPUs (AMD EPYC).", "r²SCAN+rVV10 single point on a slab in our DFT code, with a search for lower electronic states, 2 runs (64 to 77 atoms): 66 to 113 s each on 16 vCPUs (AMD EPYC).", "optB88-vdW single point on a slab in our DFT code, with a search for lower electronic states, 2 runs (64 to 77 atoms): 23 to 55 s each on 16 vCPUs (AMD EPYC).", "RPBE single point on a slab in our DFT code, with a search for lower electronic states, 2 runs (64 to 77 atoms): 18 to 30 s each on 16 vCPUs (AMD EPYC).", "searches for saddles and their ends with a learned potential, and not DFT (77 atoms): 23 s on one shared H100.", "rev-vdW-DF2 force constants of an adsorbate by finite differences in our DFT code, 3 runs (77 atoms): 228 to 312 s each on 16 vCPUs (AMD EPYC)."]}